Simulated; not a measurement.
{"formula": "LiTlThS3", "space_group": "Cmcm", "property": "Bader charges", "method": {"name": "r²SCAN+rVV10, with Bader's analysis of the density", "program": "our DFT code", "known_error": "In our tests on over 100 crystals, our DFT code's and VASP's mean charges of an element differed by 0.01 e in the median, and by about 0.3 e at most, in perchlorates, where our DFT code's match a calculation with all the electrons."}, "notes": ["Sites are numbered by element in the order of the structure's list, and are given only where an element's atoms differ by 0.05 e or more.", "A Bader charge is not an oxidation state: in a salt it's usually smaller, and in an alloy it also counts how the atoms share the space.", "Our own script averages the atoms' charges, and gives any maximum of the density on a bond between two like atoms of a non-metal or metalloid to those atoms.", "The values leave out spin–orbit coupling.", "The remaining notes are on the crystal's structure and ground state.", "The gap in r²SCAN+rVV10 is typically 20 to 30% too narrow, by our tests."], "structure": {"cell": {"a": 4.18, "b": 13.298, "c": 10.841}, "sites": [["Li", "4c", 0, 0.4547, 0.25], ["Tl", "4c", 0, 0.7369, 0.25], ["Th", "4a", 0, 0, 0], ["S", "4c", 0, 0.0542, 0.25], ["S", "8f", 0, 0.3699, 0.0552]], "relaxed_in": "r²SCAN+rVV10", "starting_structure": "a calculated one from the Open Quantum Materials Database"}, "values": {"mean_charges_e": {"Li": 0.87, "Tl": 0.65, "Th": 2.35, "S": -1.29}, "charges_of_unlike_sites_e": {"S1": -1.34, "S2": -1.27}, "mean_basin_volumes_Å3": {"Li": 3.4, "Tl": 30.6, "Th": 20.9, "S": 31.9}}, "ground_state": {"method": "r²SCAN+rVV10", "program": "our DFT code", "energy_above_hull_meV_per_atom": 45, "magnetic_order": "none"}, "run_times": {"this_property": ["Our DFT code, r²SCAN+rVV10 single point with Bader charges (12 atoms, 144 k-points): 31 s on 4 vCPUs (Intel Xeon)."]}}